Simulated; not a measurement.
{"formula": "Sc2FeRu3", "space_group": "R-3m", "property": "relaxed structure and formation energy", "method": {"name": "r²SCAN", "program": "dft", "known_error": "On magnetic metals in our tests, it missed measured formation enthalpies by 0.08 eV per atom and volumes by 2% on average. Its competing phases and elements may have used any of our builds. Put on one zero, their energies agreed within 0.13 meV per atom in nine of ten, but about one magnetic run in fifty ended in another state."}, "notes": ["A learned potential took the relaxation's first steps, and DFT finished it. No distortion of lower symmetry was looked for, except any that an order of spins or orbitals brings, so the crystal may be unstable against one.", "The hull is built from a list of measured and predicted phases of these elements, in the same method. Most of those were relaxed by a learned potential and then loosely by DFT, which in a few left the potential's cell as it was.", "In our tests the cohesive energies of 22 transition metals missed by 0.4 eV per atom on average, and a compound carries its elements' errors in proportion.", "The states at the Fermi level are averaged over about 0.1 eV.", "The formation energy is relative to hcp Sc (ferromagnetic in r²SCAN, unlike the real metal; the moments lower that metal by about 40 meV per Sc atom), ferromagnetic bcc Fe and hcp Ru.", "Our list of phases has no other structure of this formula, so none was compared.", "r²SCAN puts the magnetic metals Cr, Fe and Co too low in energy beside many of their compounds, so one that has been made can seem unstable, most of all where that element is among its competing phases. In our tests, the formation energies of CoSb, Co₂P, Zr₂Co, HfCo₂, FeGe, FeSi and Cr₃Si lay about 0.1 to 0.2 eV per atom above measured ones, but those of Pt's alloys with Cr or Fe (CrPt₃, FePt, FePt₃ and Fe₃Pt) lay about as far below.", "r²SCAN can give a metal moments that are too large, or that the real one lacks, and can choose the wrong order."], "structure": {"cell": {"a": 5.208, "c": 12.104}, "sites": [["Sc", "6c", 0, 0, 0.3749], ["Fe", "3a", 0, 0, 0], ["Ru", "9d", 0.5, 0, 0.5]], "relaxed_in": "r²SCAN", "before_relaxation": {"source": "a calculated one from the Alexandria database", "space_group": "R-3m", "cell": {"a": 5.219, "c": 12.194}, "sites": [["Sc", "6c", 0, 0, 0.3748], ["Fe", "3a", 0, 0, 0], ["Ru", "9d", 0.5, 0, 0.5]]}}, "values": {"formation_energy_eV_per_atom": -0.364, "energy_above_hull_meV_per_atom": 24, "cohesive_energy_eV_per_atom": 5.63, "band_gap_eV": 0.0, "states_at_fermi_level_per_eV_per_atom": 0.69, "unenhanced_sommerfeld_coefficient_mJ_per_K2_per_mol_of_atoms": 1.63, "density_g_per_cm3": 7.87, "volume_Å3_per_atom": 15.79, "magnetic_order": "ferromagnetic", "kind_of_order_is_decided_in_this_method": true, "net_moment_μB_per_formula_unit": 2.13, "dimensions_of_bonding": 3, "is_polar": false, "nearest_neighbours_Å": {"Fe–Ru": 2.52, "Sc–Ru": 2.93}, "neighbours": {"Sc": "9 Ru (3 at 2.93 and 6 at 3.01 Å), 4 Sc (1 at 3.03 and 3 at 3.17 Å) and 3 Fe at 3.05 Å", "Fe": "6 Ru at 2.52 Å and 6 Sc at 3.05 Å [icosahedron]", "Ru": "2 Fe at 2.52 Å, 4 Ru at 2.60 Å and 6 Sc (2 at 2.93 and 4 at 3.01 Å) [icosahedron]"}, "lowest_mixture_of_other_formulas": [{"formula": "ScRu2", "space_group": "P6_3/mmc", "share_of_atoms": 0.5, "formation_energy_eV_per_atom": -0.404, "structure_is_from": "the Materials Project"}, {"formula": "ScRu", "space_group": "Pm-3m", "share_of_atoms": 0.333, "formation_energy_eV_per_atom": -0.559, "structure_is_from": "the Materials Project"}, {"formula": "Fe", "share_of_atoms": 0.167}], "energy_above_that_mixture_meV_per_atom": 24}, "run_times": {"relaxation_and_ground_state": ["The learned potential PET-OMat, first guess at the structure, which DFT may not use (6 atoms): 10 s on 4 vCPUs (AMD EPYC).", "r²SCAN single point, 5 runs: from 9 s (6 atoms, 8×8×8 k-mesh, light settings) to 29 s (6 atoms, 1,024 k-points, spin-polarised) on 4 vCPUs (AMD EPYC), summing to 87 s.", "r²SCAN single point, 6 runs (spin-polarised): from 14 s (12 atoms, 256 k-points, light settings) to 92 s (24 atoms, 300 k-points) on 16 vCPUs (AMD EPYC), summing to 3.6 min.", "r²SCAN relaxation, 5 runs (spin-polarised): from 8 s (6 atoms, 432 k-points, 5 steps) to 74 s (24 atoms, 120 k-points, 5 steps) on 16 vCPUs (AMD EPYC), summing to 3.2 min.", "r²SCAN single point with band energies (6 atoms, 1,024 k-points, bands at 247 k-points, spin-polarised): 19 s on 16 vCPUs (AMD EPYC).", "Together these used 2.0 vCPU-hours."]}}